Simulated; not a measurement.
{"formula": "Na5LuMo4O16", "space_group": "I4_1/a", "property": "electric field gradients and quadrupole couplings", "method": {"name": "r²SCAN", "program": "dft", "known_error": "In our tests on 74 crystals, 83 quadrupole couplings of various elements lay typically 10% from the measured ones, and within 25% four times in five, though small ones can be far off."}, "notes": ["The gradients are for atoms at rest. Vzz is the tensor's principal value of largest size. A coupling is the size of eQVzz/h, for the isotope's tabulated quadrupole moment Q (Stone, IAEA, INDC(NDS)-0833, 2021). A site's number counts its element's sites in the structure's order.", "Spin–orbit coupling is left out, which can move the gradients at and beside Lu. In our tests it moved some heavy elements' by next to nothing, and Bi's in Bi₂Se₃ by over half.", "The remaining notes are on the crystal's structure and ground state.", "In a wide-gap oxide of Ti, V, Nb, Ta, Mo or W, the gap in r²SCAN is typically 0 to 15% below the measured edge of absorption, by our tests."], "caution": "Some of these results are doubtful; see the notes after them.", "values": {"sites": {"Na1": {"Vzz_1e21_V_per_m2": -1.09, "asymmetry": 0.0, "Vzz_axis": "along c", "isotope": "23Na", "quadrupole_coupling_size_MHz": 2.73, "highest_NQR_line_MHz": 1.37}, "Na2": {"Vzz_1e21_V_per_m2": 0.9, "asymmetry": 0.81, "Vzz_axis": "at 83° to its shortest bond (to O)", "isotope": "23Na", "quadrupole_coupling_size_MHz": 2.27, "highest_NQR_line_MHz": 1.25}, "Lu": {"Vzz_1e21_V_per_m2": -4.58, "asymmetry": 0.0, "isotope": "175Lu", "quadrupole_coupling_size_MHz": 387, "highest_NQR_line_MHz": 82.9}, "Mo": {"Vzz_1e21_V_per_m2": -7.5, "asymmetry": 0.15, "isotope": "95Mo", "quadrupole_coupling_size_MHz": 3.99, "highest_NQR_line_MHz": 1.19}, "O1": {"Vzz_1e21_V_per_m2": 1.81, "asymmetry": 0.57, "isotope": "17O", "quadrupole_coupling_size_MHz": 1.12, "highest_NQR_line_MHz": 0.318}, "O2": {"Vzz_1e21_V_per_m2": 3.02, "asymmetry": 0.16, "isotope": "17O", "quadrupole_coupling_size_MHz": 1.87, "highest_NQR_line_MHz": 0.557}, "O3": {"Vzz_1e21_V_per_m2": 3.1, "asymmetry": 0.37, "isotope": "17O", "quadrupole_coupling_size_MHz": 1.92, "highest_NQR_line_MHz": 0.562}, "O4": {"Vzz_1e21_V_per_m2": 1.32, "asymmetry": 0.62, "isotope": "17O", "quadrupole_coupling_size_MHz": 0.818, "highest_NQR_line_MHz": 0.231}}}, "structure": {"origin_choice": 2, "cell": {"a": 11.32, "c": 11.279}, "sites": [["Na", "4a", 0, 0.25, 0.125], ["Na", "16f", 0.1196, 0.0454, 0.8445], ["Lu", "4b", 0, 0.25, 0.625], ["Mo", "16f", 0.0924, 0.0676, 0.3646], ["O", "16f", 0.0311, 0.3976, 0.2756], ["O", "16f", 0.061, 0.3619, 0.7867], ["O", "16f", 0.0812, 0.4271, 0.5605], ["O", "16f", 0.1803, 0.4655, 0.9785]], "relaxed_in": "r²SCAN", "starting_structure": "a measured one from the Crystallography Open Database"}, "ground_state": {"method": "r²SCAN", "program": "dft", "energy_above_hull_meV_per_atom": 0, "magnetic_order": "none"}, "notes_on_the_results": {"notes": ["Where the asymmetry is near 1, Vzz's sign and axis say little."]}, "run_times": {"this_property": ["r²SCAN single point with electric field gradients (52 atoms, 4×4×4 k-mesh): 22 s on 16 vCPUs (AMD EPYC)."]}}